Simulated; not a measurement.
{"formula": "SrCrO3", "space_group": "P2_1/m", "property": "orbital make-up of the electronic states", "method": {"name": "r²SCAN+U (U = 1 eV on Cr), with Löwdin's projections of the states", "program": "our DFT code", "known_error": "In our tests on eleven compounds of Cr to Ni, VASP's U, which acts on other orbitals than our DFT code's, gave the d states 1 to 9 points more of the valence edge, in one made the lowest empty state another band's, and moved the d states' centre up by up to 0.4 eV and the anion's p down by up to 0.6 in the five where those were compared, while another choice of orbitals often changes a share by 10 to 60% of itself."}, "notes": ["Our DFT code projects the states on free atoms' orbitals, made orthogonal by Löwdin's method, and our own script averages over energy, so counts and shares are approximate.", "A shell's centre is the mean energy of the middle 80% of its filled states, over all its element's atoms, and its marks are the means around their 10% and 90% points. Its count includes its share of the bonds, so a formally empty shell has one too.", "What a shell has below the lowest energy that is counted, as in the 2s bands of N, O and F, is left out, so its count can be short.", "Energies are from the valence-band top, and states are counted down to −12 eV. A shell may have gaps between its marks, so its centre is a mean and needn't be a level. Weight in a distant band can pull a mark far out, and the centre too.", "The U lowers the filled states of the shell that it acts on and raises the empty ones, so these figures depend on its size.", "The shares of the highest filled and the lowest empty state are means over any states that are degenerate with them. Those within 0.3 eV can differ, since a flatter band nearby can outweigh that state.", "The rest of the states lies in shells that aren't named, such as most elements' outer s, or in no orbital, as between the atoms. Most metals' empty p shells aren't projected on, so their neighbours' counts and shares take in part of that weight.", "The empty d shell of Sr is projected on for the shares, and not for the counts.", "The d shell of Sr is wide enough to take in part of the neighbours' states, so its weight in the filled states can be too high.", "The remaining notes are on the crystal's structure and ground state.", "r²SCAN+U can choose the wrong magnetic order, or give one to a crystal that really has none.", "With a U, an order of the d orbitals can distort a crystal far more than it really does."], "caution": "The crystal's structure or ground state is in some doubt; see the notes after the results.", "values": {"filled_shells": {"Cr 3d": {"electrons_per_atom": 4.0, "centre_eV": -3.68, "lower_mark_eV": -5.7, "upper_mark_eV": -0.6}, "O 2p": {"electrons_per_atom": 5.0, "centre_eV": -3.3, "lower_mark_eV": -5.5, "upper_mark_eV": -1.2}}, "shares_within_0.3_eV_of_the_valence_band_top_percent": {"O 2p": 51, "Cr 3d": 43, "Sr 4d": 3, "the rest": 3}, "shares_within_0.3_eV_of_the_conduction_band_bottom_percent": {"Cr 3d": 64, "O 2p": 30, "Sr 4d": 3, "the rest": 4}, "shares_of_the_highest_filled_state_percent": {"O 2p": 51, "Cr 3d": 43, "Sr 4d": 2, "the rest": 3}, "shares_of_the_lowest_empty_state_percent": {"Cr 3d": 64, "O 2p": 29, "Sr 4d": 4, "the rest": 3}}, "structure": {"cell": {"a": 5.43, "b": 13.416, "c": 5.435, "beta": 119.17}, "sites": [["Sr", "2e", 0.0028, 0.25, 0.9825], ["Sr", "4f", 0.3352, 0.0944, 0.6593], ["Cr", "2a", 0, 0, 0], ["Cr", "4f", 0.3335, 0.6553, 0.6802], ["O", "2e", 0.514, 0.25, 0.0087], ["O", "2e", 0.5188, 0.25, 0.4773], ["O", "2e", 0.974, 0.25, 0.4734], ["O", "4f", 0.159, 0.5811, 0.3274], ["O", "4f", 0.1599, 0.5806, 0.8346], ["O", "4f", 0.3402, 0.0817, 0.167]], "relaxed_in": "r²SCAN+U (U = 1 eV on Cr)", "starting_structure": "a calculated one from the Materials Project"}, "ground_state": {"method": "r²SCAN+U", "program": "our DFT code", "energy_above_hull_meV_per_atom": 36, "magnetic_order": "antiferromagnetic"}, "notes_on_the_results": {"notes": ["The remaining notes are on the crystal's structure and ground state.", "The crystal's relaxation began in space group P6_3/mmc with 30 atoms in the primitive cell, and didn't keep that symmetry.", "The electrons with a U may settle in several states, and this is the lowest that a search found in this cell.", "In our tests on oxides of tetravalent or pentavalent Cr, so narrow a gap in r²SCAN with a U was typically a quarter of HSE06's. So it may be several times too narrow, though the only one that we could set against measurement was too wide."]}, "run_times": {"this_property": ["Our DFT code, r²SCAN+U single point with density of states, 2 runs (60 atoms, 54 k-points, 300-point k-mesh for the density of states, spin-polarised): 10 to 11 min each on 16 vCPUs (AMD EPYC).", "Of these, the runs added for the analysis of the shells (methods run: r²SCAN+U) used 2.9 vCPU-hours.", "Of these, the runs added for the analysis of the band edges (methods run: r²SCAN+U) used 2.8 vCPU-hours.", "A calculation may also rest on runs that weren't added for it."]}}